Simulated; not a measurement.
{"formula": "Sr8La", "space_group": "I4/mmm", "property": "magnetic ground state among collinear orders", "method": {"name": "r²SCAN", "program": "dft", "known_error": "On metals with no moment on V to Ni or in an f shell in our tests, it told rightly whether a magnet has a net moment or is an antiferromagnet in 4 of 7, gave moments to 7 of 18 that have no magnetic order, and made weak magnets' moments several times too large. Its competing phases and elements may have used any of our builds. Put on one zero, their energies agreed within 0.13 meV per atom in nine of ten, but about one magnetic run in fifty ended in another state."}, "notes": ["The moments are spins alone, and a site's is that within a sphere whose radius is about 0.4 of its atom's shortest bond.", "The polarisation is averaged over about 0.1 eV.", "r²SCAN can give a metal moments that are too large, or that the real one lacks, and can choose the wrong order."], "caution": "Some of these results are doubtful; see the notes after them.", "structure": {"cell": {"a": 12.559, "c": 6.208}, "sites": [["Sr", "8h", 0.3388, 0.3388, 0], ["Sr", "8i", 0.3272, 0, 0], ["La", "2a", 0, 0, 0]], "relaxed_in": "r²SCAN", "starting_structure": "a calculated one from the Alexandria database"}, "values": {"magnetic_order": "ferromagnetic", "kind_of_order_is_decided_in_this_method": true, "net_moment_μB_per_formula_unit": 0.64, "magnetisation_T": 0.015, "site_moments_μB": {"La": 0.83}, "spin_polarisation_at_fermi_level_percent": 12, "list_of_orders": [{"order": "parallel spins", "energy_meV_per_magnetic_atom": 0}, {"order": "spins opposed in none of the La–La pairs at 6.23 Å and all at 9.39 Å", "energy_meV_per_magnetic_atom": 22}, {"order": "spins opposed in all of the La–La pairs at 6.23 Å and half at 9.39 Å (1.0 μB on La)", "energy_meV_per_magnetic_atom": 37}, {"order": "spins opposed in none of the La–La pairs at 6.23 Å and 1/4 at 9.39 Å", "energy_meV_per_magnetic_atom": 44}]}, "ground_state": {"method": "r²SCAN", "program": "dft", "energy_above_hull_meV_per_atom": 52}, "notes_on_the_results": {"notes": ["By their coarse meshes of k-points, the list's energies can be several meV off.", "This is the lowest state found from six collinear starts. The list's distances and energies, per La, are from rougher runs with fewer k-points, on the structure relaxed from parallel spins. With the two compared states relaxed and with the full k-points, the best other state lies 8.9 meV per La higher. The list leaves out further states, from +88 up."]}}